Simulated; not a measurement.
{"formula": "Sr2Ni2Ir", "space_group": "C2/c", "property": "electric field gradients and quadrupole couplings", "method": {"name": "r²SCAN", "program": "our DFT code", "known_error": "These runs use's own PAW data, which differ from the ground state's."}, "notes": ["The gradients are for atoms at rest. Vzz is the tensor's principal value of largest size. A coupling is the size of eQVzz/h, for the isotope's tabulated quadrupole moment Q (Stone, IAEA, INDC(NDS)-0833, 2021).", "Spin–orbit coupling is left out, which can move the gradients at and beside Ir. In our tests it moved some heavy elements' by next to nothing, and Bi's in Bi₂Se₃ by over half."], "caution": "Some of these results are doubtful; see the notes after them.", "values": {"sites": {"Sr": {"Vzz_1e21_V_per_m2": -4.78, "asymmetry": 0.66, "isotope": "87Sr", "quadrupole_coupling_size_MHz": 35.2, "highest_NQR_line_MHz": 5.66}, "Ni": {"Vzz_1e21_V_per_m2": 3.3, "asymmetry": 0.72, "isotope": "61Ni", "quadrupole_coupling_size_MHz": 12.9, "highest_NQR_line_MHz": 6.99}, "Ir": {"Vzz_1e21_V_per_m2": -8.09, "asymmetry": 0.41, "Vzz_axis": "at 70° to its shortest bond (to Ni)", "isotope": "191Ir", "quadrupole_coupling_size_MHz": 160, "highest_NQR_line_MHz": 82.0}}}, "structure": {"cell": {"a": 9.57, "b": 5.717, "c": 8.149, "beta": 100.42}, "sites": [["Sr", "8f", 0.1552, 0.1038, 0.158], ["Ni", "8f", 0.1037, 0.392, 0.502], ["Ir", "4e", 0, 0.5892, 0.25]], "relaxed_in": "r²SCAN", "starting_structure": "a calculated one from the Alexandria database"}, "ground_state": {"method": "r²SCAN", "program": "our DFT code", "energy_above_hull_meV_per_atom": 68, "magnetic_order": "none"}, "notes_on_the_results": {"notes": ["By Löwdin's projections in our DFT code, Ir's d orbitals hold 8.15 electrons, and dxy + dx²−y² − (dxz + dyz)/2 − dz² is +0.16, with z along the axis of Vzz. These counts move charge from anions to cations, so they compare only between sites with like neighbours, and to about 0.03 electron. A positive imbalance makes Vzz more positive, but uneven p orbitals, which aren't counted, often outweigh it.", "The gradient at Ir is less sure than the known error says.", "The gradient at Ni is less sure than the known error says. In our repeats of gradients over 0.3 × 10²¹ V/m² that passed our other checks, our DFT code's and VASP's sizes differed by over a quarter at 17 of 48 sites of Ni, against 4% of the sites of most other elements.", "At Sr and Ni, a coarser mesh of k-points may change the gradient by up to a quarter, or by 0.04 × 10²¹ V/m² where it is small.", "The remaining notes are on the crystal's structure and ground state.", "Another structure of this formula, one from Alexandria in space group Immm, lies 22 meV per atom below the crystal."]}, "run_times": {"this_property": ["Our DFT code, r²SCAN single point with electric field gradients (10 atoms, 1,890 k-points): 1.9 min on 16 vCPUs (Intel Xeon).", "Our DFT code, r²SCAN single point with electric field gradients on a coarser k-mesh as a check (10 atoms, 864 k-points): 5.5 min on 4 vCPUs (Intel Xeon).", "Our DFT code, r²SCAN single point (10 atoms, 405 k-points): 11 s on 16 vCPUs (AMD EPYC).", "Together these used 56 vCPU-minutes."]}}